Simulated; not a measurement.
{"material": "amorphous SiO₂/largely crystalline HfO₂ with an oxide layer of 75% Tc and 25% Ge", "family": "dipole layers between amorphous silica and largely crystalline hafnia", "design": {"dopant": "Ge", "codopant": "Tc", "share": 75}, "added_cations_1e14_per_cm2": {"Ge": 1.81, "Tc": 5.44}, "method": "Learned potentials made this structure. NEP89 quenched the two films, and PET-MAD relaxed them, and then, with every mass set to 25 u, melted the middle of the stack at 5000 K, held it at 3200 K for 4.5 ps, cooled it to 1400 K in 9 ps and then to 100 K, and relaxed it. r²SCAN at 500 eV (PAW, Γ point, dipole correction) then relaxed it for up to 12 steps, towards 0.12 eV/Å. Atoms tagged 0 stayed where the potentials put them, and those tagged 2 moved as one body. The undoped stacks' and crystalline oxides' values were calculated beforehand in the DFT code, with the same PAW files. A threshold shift is the vacuum step of a blank, which is the same stack with a layer of HfO₂, less this stack's. In trials with Tc alone, no chain of bonds joined the silica to the hafnia in 8 of 11 cells. The shift of such a cell is that of two separate faces with the oxide between them, and not of a bonded gate stack.", "check_against_measurements": "This method missed its check: for six elements, differences between mean shifts were 0.32 V off, where 0.25 was allowed and predicting no change gives 0.44. That supports a large change's direction, and not its size. The other quantities are unchecked. No measured shift was compared for Ge. No measured shift was compared for Tc.", "limits": "There is no silicon channel, gate metal or fixed charge, and the layer was put at the interface by hand. The potentials have no explicit long-range electrostatics. PET-MAD's energies favour large dipoles more than r²SCAN's do, so it probably exaggerates differences between layers. The slab's free faces can set its gap. The melt's height is fixed by an assumed volume for each oxide, which the added thickness mostly repeats.", "note": "This is one small glass. Its step scatters from glass to glass by 0.6 to 1.2 V, depending on the layer, so only the mean of many is a prediction. A state's shares are as the DFT code divides it among the atoms, and another division would give other shares.", "zero_of_the_shifts": "The blank only adds HfO₂ to HfO₂, which should shift nothing, yet its vacuum step lies 0.26 ± 0.05 V from that of the stack with no layer, for an unknown cause. So the zero of these shifts is unsure by about that much, and those from the blank were mostly more negative than the measured ones.", "left_out_of_the_mean_because": "the gap was under 0.2 eV", "r2SCAN": {"vacuum_step_hafnia_less_silica_eV": 0.41, "slab_gap_eV": 0.049, "highest_filled_state_shares": {"O": 0.96, "Si": 0.0, "Hf": 0.04, "Ge": 0.0, "Tc": 0.0}, "lowest_empty_state_shares": {"O": 0.5, "Si": 0.01, "Hf": 0.01, "Ge": 0.0, "Tc": 0.48}, "threshold_shift_V": -1.994, "largest_force_left_eV_per_angstrom": 0.095, "dopants": {"Ge": {"effective_coordination_number": 3.78, "oxygen_bond_angstrom": 1.751, "share_of_its_oxygens_on_Si": 0.12, "share_of_its_oxygens_on_Hf": 0.62}, "Tc": {"effective_coordination_number": 4.12, "oxygen_bond_angstrom": 1.743, "share_of_its_oxygens_on_Si": 0.08, "share_of_its_oxygens_on_Hf": 0.5}}, "Si_O_Si_bridges": 46, "oxygens_on_one_Si": 4, "O_O_bonds": 0}, "structure_from_the_learned_potentials": {"cell_angstrom": [10.5, 10.5, 32.0], "elements": "O O Si O O O O Si O O O Si O O O Si O Si Si O O O O O O O Si O Si Si O O O Si O O Si O Si O Si O O O O Si O O Si O Si O O O O Si O O Si O O Si Si O O Si Si O Si Si O O O Hf O Hf O Hf Hf Hf Hf Hf O O O O O Hf O O O O O O O Hf O Hf O Hf O Hf O O Hf O Hf O Hf O O O Hf O O O O Hf O O O O O Hf O Hf Hf O O O Hf O Hf O O O O Hf O Hf O O O O O O O O O O O O O O O O Ge O O O O O O Tc Tc Tc O O Tc O Tc O O O O Ge Tc", "tags": "011101100111100111110100110110010101000001100110000011000111101100001101111222121222221211121211222122211122121111222122121211211211111122222121111111111111111111111111111111111", "positions_angstrom": [[8.967, 6.445, 8.519], [10.051, 10.438, 13.241], [1.308, 3.403, 12.27], [5.02, 6.643, 10.222], [9.405, 0.626, 8.405], [8.615, 6.128, 12.949], [9.127, 4.949, 10.608], [9.169, 3.607, 6.65], [5.308, 5.463, 5.691], [5.232, 3.59, 12.9], [7.772, 8.803, 12.939], [7.532, 7.249, 13.456], [4.005, 8.26, 12.1], [7.286, 8.563, 8.282], [1.901, 3.538, 7.932], [0.731, 0.361, 12.179], [8.487, 10.373, 10.845], [2.042, 4.342, 9.329], [9.675, 10.284, 9.743], [2.879, 9.478, 10.052], [4.008, 9.13, 7.771], [3.628, 4.686, 9.45], [6.119, 5.39, 8.124], [0.86, 5.498, 9.192], [4.066, 0.467, 11.848], [1.401, 9.949, 15.369], [3.455, 10.267, 8.767], [7.368, 4.806, 14.901], [3.231, 9.573, 11.636], [6.698, 5.622, 6.572], [3.082, 10.198, 5.609], [0.425, 0.335, 10.592], [2.336, 0.606, 7.943], [7.508, 9.215, 11.397], [7.866, 4.524, 6.225], [1.09, 1.844, 12.589], [9.377, 0.523, 6.778], [7.292, 7.122, 6.216], [1.704, 3.716, 6.329], [3.676, 7.601, 5.476], [1.979, 0.696, 6.348], [1.87, 9.753, 12.475], [7.871, 3.567, 12.456], [3.804, 6.419, 7.656], [4.608, 0.813, 9.29], [3.973, 4.446, 13.481], [6.069, 9.774, 10.952], [8.884, 2.026, 6.325], [8.414, 7.812, 9.193], [9.402, 3.874, 8.235], [4.685, 5.792, 8.847], [0.396, 0.261, 6.2], [1.649, 3.534, 10.68], [2.525, 3.773, 13.235], [2.661, 4.949, 5.766], [9.754, 5.168, 9.14], [0.123, 4.007, 5.967], [10.461, 4.216, 12.686], [6.509, 2.696, 12.548], [3.854, 5.747, 12.522], [7.77, 7.777, 10.656], [7.172, 8.71, 6.648], [8.996, 4.731, 12.202], [6.209, 1.956, 11.125], [8.358, 9.813, 6.279], [4.127, 9.036, 6.155], [3.829, 6.07, 6.073], [2.122, 2.226, 5.772], [4.783, 6.866, 11.841], [5.282, 0.688, 10.778], [5.762, 9.239, 5.982], [9.77, 8.732, 9.288], [8.431, 1.789, 22.05], [4.003, 3.175, 16.505], [7.525, 7.46, 15.075], [3.786, 9.318, 24.99], [0.284, 5.437, 26.469], [2.033, 1.481, 26.093], [0.644, 1.905, 20.088], [7.282, 4.074, 25.0], [5.418, 10.157, 22.033], [2.034, 6.734, 26.098], [9.024, 5.484, 24.518], [7.286, 7.882, 26.524], [9.022, 0.233, 24.506], [0.284, 7.879, 26.52], [6.985, 10.276, 19.133], [0.284, 4.071, 24.995], [7.326, 9.829, 22.814], [1.313, 6.376, 21.333], [7.055, 3.911, 22.81], [5.537, 8.203, 24.709], [0.609, 1.444, 22.061], [2.033, 5.483, 24.514], [6.807, 7.893, 17.619], [2.179, 0.283, 22.505], [7.281, 2.629, 26.522], [7.283, 9.32, 24.99], [9.03, 2.957, 24.706], [7.38, 8.387, 19.787], [9.033, 8.204, 24.706], [0.283, 9.319, 24.991], [7.278, 0.187, 26.464], [4.749, 4.262, 20.672], [7.9, 1.571, 20.008], [0.452, 9.502, 22.881], [9.03, 1.483, 26.092], [5.532, 2.957, 24.708], [8.944, 3.819, 22.038], [5.535, 5.486, 24.516], [3.388, 7.9, 20.535], [9.372, 8.884, 16.559], [5.173, 0.001, 18.151], [8.938, 7.362, 18.655], [3.785, 0.184, 26.463], [2.035, 2.954, 24.703], [0.284, 2.627, 26.515], [9.244, 10.405, 22.269], [5.531, 0.234, 24.504], [3.784, 7.878, 26.52], [5.98, 8.488, 21.073], [2.034, 8.204, 24.706], [8.983, 8.465, 21.026], [5.535, 6.733, 26.102], [1.935, 10.494, 20.384], [1.949, 4.7, 22.082], [5.532, 1.48, 26.093], [3.719, 9.394, 22.844], [3.735, 4.138, 22.896], [0.276, 0.186, 26.462], [5.277, 2.936, 22.378], [9.208, 6.059, 16.439], [10.168, 6.927, 20.364], [6.33, 6.323, 19.674], [3.911, 1.43, 22.472], [9.514, 3.038, 20.185], [7.281, 5.437, 26.48], [9.033, 6.734, 26.102], [3.781, 2.626, 26.522], [3.784, 4.07, 24.996], [2.031, 0.231, 24.51], [4.933, 4.476, 17.936], [3.784, 5.436, 26.472], [5.958, 10.392, 16.189], [3.523, 9.168, 17.932], [2.192, 3.889, 17.132], [1.194, 8.323, 19.203], [3.037, 6.103, 18.657], [9.357, 3.241, 16.047], [4.18, 4.595, 15.072], [8.998, 5.576, 21.084], [4.379, 10.208, 20.02], [6.281, 2.746, 16.095], [6.671, 1.478, 13.666], [6.133, 6.836, 12.74], [0.344, 5.516, 18.744], [5.731, 1.189, 15.11], [0.246, 4.085, 22.878], [1.833, 3.451, 20.556], [1.534, 6.58, 16.466], [7.379, 4.831, 17.618], [9.415, 0.625, 15.712], [8.124, 1.988, 17.945], [1.754, 5.519, 17.744], [8.359, 7.478, 16.827], [7.688, 3.882, 16.249], [0.531, 1.605, 18.011], [7.074, 3.622, 19.83], [2.752, 9.064, 19.544], [6.09, 1.501, 21.133], [10.335, 9.664, 14.895], [4.086, 1.753, 15.101], [10.269, 8.064, 14.389], [9.482, 0.385, 20.21], [4.495, 1.772, 17.902], [9.602, 1.69, 17.092], [5.831, 4.722, 19.402]]}, "structure_after_r2SCAN": {"cell_angstrom": [10.5, 10.5, 32.0], "elements": "O O Si O O O O Si O O O Si O O O Si O Si Si O O O O O O O Si O Si Si O O O Si O O Si O Si O Si O O O O Si O O Si O Si O O O O Si O O Si O O Si Si O O Si Si O Si Si O O O Hf O Hf O Hf Hf Hf Hf Hf O O O O O Hf O O O O O O O Hf O Hf O Hf O Hf O O Hf O Hf O Hf O O O Hf O O O O Hf O O O O O Hf O Hf Hf O O O Hf O Hf O O O O Hf O Hf O O O O O O O O O O O O O O O O Ge O O O O O O Tc Tc Tc O O Tc O Tc O O O O Ge Tc", "tags": "011101100111100111110100110110010101000001100110000011000111101100001101111222121222221211121211222122211122121111222122121211211211111122222121111111111111111111111111111111111", "positions_angstrom": [[8.967, 6.445, 8.519], [10.003, 10.294, 13.133], [1.239, 3.387, 12.234], [4.973, 6.703, 10.171], [9.405, 0.626, 8.405], [8.532, 6.094, 12.939], [9.104, 4.951, 10.593], [9.169, 3.607, 6.65], [5.308, 5.463, 5.691], [5.199, 3.678, 12.778], [7.676, 8.758, 12.923], [7.41, 7.188, 13.394], [3.995, 8.289, 12.106], [7.286, 8.563, 8.282], [1.901, 3.538, 7.932], [0.701, 0.346, 12.166], [8.478, 10.349, 10.833], [2.035, 4.336, 9.33], [9.672, 10.274, 9.737], [2.878, 9.499, 10.062], [4.008, 9.13, 7.771], [3.623, 4.687, 9.453], [6.119, 5.39, 8.124], [0.86, 5.498, 9.192], [4.089, 0.489, 11.85], [1.173, 9.767, 15.398], [3.455, 10.267, 8.767], [7.278, 4.596, 14.862], [3.235, 9.61, 11.645], [6.698, 5.622, 6.572], [3.082, 10.198, 5.609], [0.431, 0.312, 10.573], [2.336, 0.606, 7.943], [7.486, 9.2, 11.383], [7.866, 4.524, 6.225], [0.924, 1.851, 12.591], [9.377, 0.523, 6.778], [7.292, 7.122, 6.216], [1.704, 3.716, 6.329], [3.676, 7.601, 5.476], [1.979, 0.696, 6.348], [1.891, 9.813, 12.498], [7.858, 3.541, 12.416], [3.804, 6.419, 7.656], [4.608, 0.813, 9.29], [3.907, 4.475, 13.369], [6.061, 9.776, 10.924], [8.884, 2.026, 6.325], [8.414, 7.812, 9.193], [9.402, 3.874, 8.235], [4.685, 5.792, 8.847], [0.396, 0.261, 6.2], [1.605, 3.494, 10.647], [2.491, 3.728, 13.154], [2.661, 4.949, 5.766], [9.754, 5.168, 9.14], [0.123, 4.007, 5.967], [10.436, 4.254, 12.661], [6.462, 2.735, 12.509], [3.72, 5.763, 12.396], [7.761, 7.765, 10.646], [7.172, 8.71, 6.648], [8.958, 4.723, 12.182], [6.208, 1.969, 11.092], [8.358, 9.813, 6.279], [4.127, 9.036, 6.155], [3.829, 6.07, 6.073], [2.122, 2.226, 5.772], [4.7, 6.875, 11.782], [5.29, 0.697, 10.764], [5.762, 9.239, 5.982], [9.772, 8.724, 9.282], [7.982, 1.68, 21.814], [3.694, 3.214, 16.322], [7.234, 7.378, 14.989], [3.315, 9.131, 24.763], [-0.186, 5.25, 26.243], [1.562, 1.294, 25.866], [0.251, 1.844, 19.989], [6.811, 3.887, 24.773], [4.948, 10.08, 21.858], [1.564, 6.547, 25.871], [8.553, 5.297, 24.291], [6.815, 7.695, 26.298], [8.551, 0.046, 24.28], [-0.187, 7.692, 26.294], [6.533, 10.222, 18.886], [-0.187, 3.884, 24.768], [6.853, 9.714, 22.581], [0.915, 6.339, 21.19], [6.59, 3.776, 22.575], [5.066, 8.017, 24.482], [0.143, 1.301, 21.911], [1.562, 5.296, 24.288], [6.473, 7.783, 17.446], [1.717, 0.098, 22.299], [6.81, 2.442, 26.296], [6.812, 9.133, 24.763], [8.56, 2.77, 24.479], [6.926, 8.328, 19.581], [8.562, 8.017, 24.479], [-0.188, 9.132, 24.765], [6.807, -0.0, 26.237], [4.293, 4.208, 20.442], [7.49, 1.469, 19.8], [-0.009, 9.333, 22.637], [8.559, 1.296, 25.865], [5.061, 2.77, 24.482], [8.492, 3.725, 21.846], [5.064, 5.299, 24.29], [2.986, 7.85, 20.252], [8.981, 8.999, 16.405], [4.707, -0.012, 17.961], [8.626, 7.371, 18.492], [3.314, -0.003, 26.236], [1.564, 2.767, 24.476], [-0.187, 2.44, 26.289], [8.79, 10.282, 22.07], [5.06, 0.047, 24.278], [3.313, 7.691, 26.294], [5.484, 8.457, 20.788], [1.563, 8.017, 24.479], [8.508, 8.385, 20.847], [5.064, 6.546, 25.876], [1.473, 10.429, 20.18], [1.496, 4.647, 21.96], [5.061, 1.293, 25.866], [3.253, 9.234, 22.607], [3.288, 3.998, 22.666], [-0.195, -0.001, 26.236], [4.81, 2.804, 22.186], [9.006, 6.13, 16.307], [9.772, 6.866, 20.251], [6.016, 6.238, 19.569], [3.474, 1.272, 22.276], [9.085, 2.941, 19.981], [6.81, 5.25, 26.253], [8.562, 6.547, 25.875], [3.31, 2.439, 26.296], [3.313, 3.883, 24.77], [1.56, 0.044, 24.283], [4.681, 4.525, 17.703], [3.313, 5.249, 26.245], [5.569, 10.368, 16.022], [3.101, 9.148, 17.674], [1.841, 3.929, 16.847], [0.759, 8.276, 18.994], [2.725, 6.002, 18.496], [9.258, 3.258, 16.042], [4.085, 4.667, 14.952], [8.592, 5.478, 20.86], [3.887, 10.2, 19.791], [5.985, 2.711, 16.072], [6.54, 1.552, 13.663], [6.054, 6.749, 12.638], [0.011, 5.483, 18.571], [5.455, 1.215, 15.0], [-0.21, 3.952, 22.664], [1.419, 3.391, 20.422], [1.236, 6.654, 16.343], [7.271, 4.756, 17.527], [9.318, 0.679, 15.486], [7.863, 1.946, 17.648], [1.415, 5.525, 17.565], [8.082, 7.481, 16.717], [7.51, 3.694, 16.249], [0.322, 1.493, 17.909], [6.65, 3.517, 19.589], [2.324, 9.024, 19.292], [5.651, 1.407, 20.902], [10.127, 9.595, 14.834], [3.843, 1.844, 14.874], [10.011, 7.973, 14.403], [9.035, 0.278, 19.979], [4.102, 1.795, 17.703], [9.444, 1.643, 16.948], [5.436, 4.669, 19.256]]}, "run_times": ["melt and quench of 2 cells with the learned potential PET-MAD, 64 runs (177 atoms): 2,318 to 9,558 s each on 4 vCPUs (AMD EPYC, Intel Xeon).", "r²SCAN relaxation, 124 runs (177 atoms): 171 to 2,116 s each on 16 vCPUs (AMD EPYC, Intel Xeon).", "HSE06 single point, 3 runs (177 atoms): 938 to 993 s each on 16 vCPUs (AMD EPYC)."]}